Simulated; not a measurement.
{"formula": "GaAl3N4", "space_group": "Pm", "property": "point defect", "of": {"defect": "Si on Ga's site"}, "method": {"name": "HSE06 supercell at one k-point, with the atoms held where r²SCAN left them after a search in PBEsol, and corrected for its size", "program": "VASP 6.6.1, with our DFT code for the band gap and the permittivities, and pydefect 0.10.1 for the correction", "known_error": "Twenty donors' levels were 0.13 eV from measured ones on average, but the eight deeper than 0.1 eV were 0.3 off and the worst 1.2."}, "notes": ["Charges from +1 to −1 were calculated, in a supercell of 64 atoms whose images lie 9.7 Å apart. There, at one mean-value k-point, away from Γ, VASP relaxed eight defect structures with PBEsol, and then, with r²SCAN, the best at each charge that the defect held. A relaxation stops, often at its first step in the second functional, once it is predicted to gain under 4 meV more in the first or 8 meV in the second, and that gain is counted. One that runs out of steps may have up to 50 meV left. The size correction (after Kumagai and Oba) uses a static permittivity of 8.1 to 9.4 by axis.", "Only the nearest neighbours are listed, so longer bonds may be left out.", "The remaining notes are on the crystal's structure and ground state.", "The gap in r²SCAN is typically 20 to 30% too narrow, by our tests."], "caution": "Some of these results are doubtful; see the notes after them.", "structure": {"cell": {"a": 5.038, "b": 3.125, "c": 5.411, "beta": 90.04}, "sites": [["Ga", "1a", 0, 0, 0], ["Al", "1a", 0.4985, 0, 0.3346], ["Al", "1b", 0.4988, 0.5, 0.8313], ["Al", "1b", 0.9992, 0.5, 0.4989], ["N", "1a", 0.3888, 0, 0.9999], ["N", "1a", 0.8761, 0, 0.3403], ["N", "1b", 0.3768, 0.5, 0.4991], ["N", "1b", 0.8741, 0.5, 0.8255]], "relaxed_in": "r²SCAN", "starting_structure": "a calculated one from the Materials Project"}, "values": {"host_band_gap_eV": 4.93, "stable_charges": [1, 0], "transition_levels": [{"charges": "+1/0", "above_valence_band_eV": 4.88, "below_conduction_band_eV": 0.05, "kind": "shallow donor"}]}, "ground_state": {"method": "r²SCAN", "program": "our DFT code", "energy_above_hull_meV_per_atom": 4, "magnetic_order": "none"}, "notes_on_the_results": {"notes": ["VASP then ran HSE06 on two of the defect's structures and on the perfect cell, with the atoms held. Those are the states that were stable in r²SCAN or might become so, and the hybrid hasn't tested any other charge. The valence-band top is the perfect cell's highest level, moved by r²SCAN's step from its k-point to the true top, and the gap of 4.9 eV is HSE06's by our DFT code.", "As the Fermi level rises through the gap, the defect's charge goes from +1 to 0. (+1/0) is shallow: no deeper state of its electron was found, and a hydrogen-like model with a calculated band mass of 0.29 free-electron masses binds it by roughly 0.054 eV. No negative state was found to be stable in the gap.", "Counting from the valence-band top, the study from r²SCAN's energies, in the same gap, has (+1/0) shallow, about 0.054 eV from the conduction-band bottom by a hydrogen-like model.", "At a charge of +1, it has 4 N at 1.77 Å, where Ga had 4 N at 1.93 to 1.96 Å.", "In HSE06 some of the charge is in a band at a charge of 0, so that state is left out.", "These further numbers aren't settled. A state at a charge of 0 isn't counted, since some of the charge is in a band. If it is counted, then by HSE06's own states, at +1 and 0, (+1/0) lies 0.43 eV inside the conduction band. The energy of so spread an electron depends on the cell. At its one k-point, the perfect crystal's lowest empty level lies 0.97 eV above the conduction-band bottom, and the electron gains up to 0.19 eV by exchange with itself.", "A shallow level's depth isn't the hybrid's own, since the model takes its mass and permittivity from the study in r²SCAN. HSE06 often makes so wide a gap too narrow, by a few tenths of an eV or, in the widest, by over 2 eV, so levels may lie further from one edge or both than is given, and one just inside the true gap may be missed.", "Another form of this crystal is 3 meV per atom lower, so this one may be unstable to a distortion that this supercell can't hold."]}, "run_times": {"this_property": ["Our DFT code, r²SCAN single point (8 atoms, 108 k-points): 5 s on 4 vCPUs (AMD EPYC 9R45).", "Our DFT code, HSE06 single point with band energies (8 atoms, 72 k-points, bands at 2 k-points): 32 s on 16 vCPUs (Intel Xeon).", "Our DFT code, r²SCAN single point with band energies (8 atoms, 216 k-points, bands at 4 k-points): 9 s on 4 vCPUs (Intel Xeon Platinum 8375C).", "Our DFT code, r²SCAN DFPT Γ-point phonons, permittivity and Born charges with their ground state (8 atoms, 108 k-points, further k-points of its own for the field's response): 11 s on 16 vCPUs (Intel Xeon).", "pydefect, finite-size charge corrections, 11 runs: 2 to 3 s each on 4 vCPUs, summing to 23 s.", "Its runs, timed or not, include those on the perfect crystal, and the semilocal search for the defect's structures."]}}